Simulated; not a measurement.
{"formula": "KCuHfF7", "space_group": "Cmcm", "property": "altermagnetism and spin splitting", "method": {"name": "r²SCAN+U (U = 3 eV on Cu)", "program": "dft", "known_error": "Its classing of a given order agreed with a second analysis for all 137 antiferromagnets in our tests, so it is as sure as the calculated order and structure."}, "notes": ["The values leave out spin–orbit coupling.", "The remaining notes are on the crystal's structure and ground state.", "In our tests on five chlorides and bromides, the gap in r²SCAN with a U was up to 1.5 eV too narrow. We have tested no fluoride, whose gap may be several eV too narrow.", "r²SCAN+U can choose the wrong magnetic order, or give one to a crystal that really has none."], "structure": {"cell": {"a": 8.252, "b": 12.728, "c": 10.053}, "sites": [["K", "8g", 0.2371, 0.0985, 0.25], ["Cu", "8f", 0, 0.1351, 0.5705], ["Hf", "8f", 0, 0.3663, 0.0693], ["F", "4a", 0, 0, 0], ["F", "4c", 0, 0.921, 0.25], ["F", "8f", 0, 0.2074, 0.1125], ["F", "8f", 0, 0.2787, 0.6139], ["F", "8f", 0, 0.4744, 0.6127], ["F", "8g", 0.1407, 0.3662, 0.25], ["F", "16h", 0.233, 0.373, 0.0139]], "relaxed_in": "r²SCAN+U (U = 3 eV on Cu)", "starting_structure": "a measured one from the Crystallography Open Database"}, "values": {"is_altermagnet": false, "largest_spin_moment_within_a_sphere_μB": 0.8, "best_other_order_less_best_altermagnet_meV_per_magnetic_atom": -22}, "ground_state": {"method": "r²SCAN+U", "program": "dft", "energy_above_hull_meV_per_atom": 1, "magnetic_order": "antiferromagnetic"}, "notes_on_the_results": {"notes": ["In the calculated order, spins are opposed in all of the Cu–Cu pairs at 3.61 Å and in all at 3.72 Å. The real crystal's pattern can be another.", "It isn't an altermagnet, since an inversion takes one spin's atoms to the other's, which makes the two spins' bands the same at every k-point. Of the orders that were searched, the best altermagnet lies 22 meV per Cu higher. That compares the best order of each sort on the structure and k-points of the search's rougher runs, and so leaves out what each gains by relaxing."]}}